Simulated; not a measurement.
{"property": "core-level binding energies and their shifts (XPS)", "surface": "bare Ge(100), with buckled dimers (p(2×2))", "species": "WF6 (tungsten hexafluoride), adsorbed whole. Its W is bonded to 1 Ge of the surface; 1 of its F is bonded to 1 Ge of the surface.", "structure_from": "r²SCAN+rVV10 in our DFT code relaxed it, after a search with a learned potential. It's the lowest structure found in which the adsorbate stays whole, and its reactions, which may lead lower, weren't searched for. In that functional it lies at -0.72 eV from the clean slab and the free adsorbate.", "series": ["Core levels after adsorption of compounds of W on bare Ge(100), with buckled dimers (p(2×2)), changing the ligands", "Core levels after adsorption of WF6 on the bare (100) faces of group IV, changing the crystal", "Core levels after adsorption of WF6 on Ge(100), changing how the surface is ended"], "slab": "The slab was cut from the bulk crystal, with 7 atomic layers and an H-capped back. The lowest 2 layers and their H are held. Here its cell has 56 Ge, 16 H, W and 6 F in all, on 1.28 nm², which makes 0.78 of the added species per nm². The p(2×2) buckling stands in for the real face's closely related c(4×2).", "definition": "A binding energy is the energy that takes one electron out of that atom's core shell, with the other electrons relaxed and the nuclei held, as in the main line of an X-ray photoelectron spectrum (XPS). It counts from the clean face's vacuum level, with the substrate's own lines held where they are on the clean face, as spectra are aligned in practice. A measured spectrum counts from the sample's Fermi level, and so lies several eV lower, so it's the distances between the lines here, the substrate's included, that compare with one. A shift is this line less the other, so that a positive one is a higher binding energy. Its initial-state part is the change in the depth of the shell's Kohn–Sham level without a hole, and its final-state part is the rest, which is negative where the hole is better screened. Satellites, multiplets and vibrations are left out.", "method": "Plane-wave PAW DFT in VASP 6.6.1, in r²SCAN, HSE06 and PBEsol, all on that one structure, with a cutoff of 450 eV, real-space projectors, Gaussian smearing of 0.05 eV, a shifted 2×2 mesh, and the Coulomb kernel cut off across the vacuum. The PAW files are Ge_d, H, W_sv_GW and F. Each energy is the difference of two self-consistent total energies, with and without the hole (ΔSCF). The hole is spherical and has no spin, and the rest of the core is frozen. The runs have no spin. The electron leaves the slab. Our own classical correction turns the thin slab, with a hole in every cell, into a thick solid with one hole. It treats the hole as a charge in a layered dielectric (after Komsa and Pasquarello, Phys. Rev. Lett. 110, 095505, 2013), whose permittivity is the slab's own answer to a field in r²SCAN. With a hole the bands' fillings are held, with few or no empty bands, so VASP's warnings of too few bands and of their order are expected. The energy is minimised until a step gains under 3 meV, or for at most 16 steps (twice, if those still gain over 30), in PBEsol from the ground state's orbitals, and then in each other functional from the last one's. That aims at the state which grows out of the ground state, though where the hole pulls an empty level down, electrons can drift into it. Ge's 3d shell is in the valence, so a hole in its 3p shell stands in for one in 3d. HSE06 took one point of that mesh, plus r²SCAN's change from there to the whole mesh. Charges are Bader's, from critic2, and count the hole's own. They're only a rough guide to a shift, since a hole makes its atom's basin swell, and the border between two atoms of one element moves easily. So a species' gain of Bader electrons overstates what the hole draws from the slab, most of all where its atom is bonded to the surface. A bond here is a distance within about 0.4 Å of the sum of two covalent radii.", "scale": "The calculation gives only differences, so each functional is made to match one measured line of each element, which no shift depends on: W 4f7/2 at 31.4 eV from the Fermi level in tungsten (as given by the X-Ray Data Booklet), with HSE06 made to match r²SCAN on a smaller cell of it; F 1s at 694.31 eV in HF gas (as given by Beach, 1985); Ge 3d5/2 at 36.85 eV in GeH4 gas (our estimate from the unresolved doublet's 36.9 eV in Perry and Jolly, 1973, on a later calibration).", "known_errors": "Our lab check was on bare and ended faces of Si, Ge, diamond and SiC, small organic molecules on Si and Ge, and bare III–V faces. r²SCAN missed 31 measured shifts between two lines of one element in one sample by 0.12 eV on average, or 25% of their mean size (HSE06 by 0.12 eV and PBEsol by 0.14 eV), and by 0.6 at most, and had the right sign in 24 of the 25 of 0.2 eV or more. It missed 6 distances between lines of unlike elements by 0.17 eV on average, or 0.06% (HSE06 by 0.16 eV and PBEsol by 0.24 eV), and by 0.3 at most. In a change of those from one species or surface to another it missed by 0.23 eV, or 25% of the changes' mean size. That met our own marks. It had no case like this one, with such a species on this sort of substrate, so these values' errors may be larger. A transition metal's own line in a compound is less sure: r²SCAN missed 6 measured shifts of Ti, Cr, Fe and Co between gases by 0.45 eV on average, or 18% (HSE06 by 0.30 eV). The scale of W is set in a metallic crystal, and carries over to other materials less well. On such scales r²SCAN's binding energies of gases were off from measurements by -0.1 to +0.1 eV for Sn, -1.2 to -0.3 eV for Ti, -1.1 to -0.3 eV for Cr, +0.3 to +0.4 eV for Fe and +0.2 to +0.9 eV for Co (at most 0.3%), and no other element was tested. A distance between such a line and another element's has that error too, and shifts between like compounds should be surer. On the molecules by which we chose the PAW files, r²SCAN's shifts differed on average from those of all-electron PySCF, whose whole core relaxes, by 0.07 eV for W (1%; 4 molecules; 0.03 eV in the final-state part alone), 0.03 eV for F (3%; 8 molecules; 0.01 eV in the final-state part alone) and 0.04 eV for Ge (1%; 5 molecules; 0.10 eV in the final-state part alone). In tests on a few insulators and semiconductors, a line moved by 0.03 eV on average and 0.16 at most with the holes twice as far apart, at the same coverage (21 holes, in PBEsol); by 0.03 eV on average and 0.10 at most with a thicker slab (9 holes, in PBEsol); by 0.01 eV on average and 0.08 at most with a finer k-mesh (15 holes, in PBEsol); by 0.03 eV on average and 0.13 at most with a cutoff of 600 eV and exact projectors (9 holes, in r²SCAN). No shift of a surface species from a free molecule was checked against measurements, and such a one also has the error of the face's vacuum level. The lines are for this coverage, and include the field of the species in the other cells. In three PBEsol tests outside metals, a quarter of the coverage moved a line by 0.14 to 0.37 eV, or 14 to 27% of the species' change to the vacuum level. A line also depends on its structure: bonds 0.02 Å shorter moved one molecule's Hf 4f by 0.22 eV.", "doubts_on_the_structure": ["It counts as whole, but has 1 W–F bond stretched by over 18%, and so has gone part of the way to a reaction."], "substrate": {"about": "Its own lines are of a hole on one atom near the clean slab's middle, which is only 4 Å under its outermost atoms, moved by their initial-state shifts to the mean of that element's atoms there.", "binding_energy_eV": {"Ge 3d5/2": {"r²SCAN": 33.8, "HSE06": 33.82, "PBEsol": 33.82}}, "standard_deviation_of_those_atoms'_levels_in_r²SCAN_eV": {"Ge": 0.07}, "electronic_permittivity_in_the_slab's_middle_in_r²SCAN": 16.6, "change_of_the_vacuum_level_from_the_clean_face's_in_r²SCAN_eV": 0.79}, "lines": [{"line": "W 4f7/2", "atom": "W1", "which_is": "W in WF6, bonded to 6 F, and to Ge of the surface", "atoms_like_it_with_itself": 1, "bond_lengths_ang": {"F": [1.85, 1.85, 1.87, 1.87, 1.87, 2.24], "surface Ge": [2.71]}, "height_over_the_clean_face's_outermost_heavy_atom_ang": 2.2, "doubt": "Its energy was slow to settle, probably as electrons drifted into a level that the hole pulls down. So every functional's value may include some or all of that transfer, and a measured line may be split, or lie higher. ", "binding_energy_eV": {"r²SCAN": 40.54, "HSE06": 40.71, "PBEsol": 40.24}, "shifts": [{"from": "free WF6's W bonded to 6 F", "eV": {"r²SCAN": -5.33, "HSE06": -5.74, "PBEsol": -4.94}, "initial-state_part_in_r²SCAN_eV": -1.92, "final-state_part_in_r²SCAN_eV": -3.41}], "in_r²SCAN": {"bader_charge_without_and_with_the_hole_e": [2.96, 2.69], "species'_gain_of_bader_electrons_with_the_hole": 0.77, "correction_for_the_hole's_images_already_included_eV": 2.36}}, {"line": "F 1s", "atom": "F2", "which_is": "F in WF6, bonded to W, and to Ge of the surface", "atoms_like_it_with_itself": 1, "bond_lengths_ang": {"W": [2.24], "surface Ge": [1.9]}, "height_over_the_clean_face's_outermost_heavy_atom_ang": 1.2, "binding_energy_eV": {"r²SCAN": 689.44, "HSE06": 689.32, "PBEsol": 689.43}, "shifts": [{"from": "free WF6's F bonded to W", "eV": {"r²SCAN": -3.95, "HSE06": -4.13, "PBEsol": -3.91}, "initial-state_part_in_r²SCAN_eV": -1.58, "final-state_part_in_r²SCAN_eV": -2.37}], "in_r²SCAN": {"bader_charge_without_and_with_the_hole_e": [-0.71, -0.04], "species'_gain_of_bader_electrons_with_the_hole": 0.29, "correction_for_the_hole's_images_already_included_eV": 2.44}}, {"line": "F 1s", "atom": "F3", "which_is": "F in WF6, bonded to W", "atoms_like_it_with_itself": 5, "bond_lengths_ang": {"W": [1.87]}, "height_over_the_clean_face's_outermost_heavy_atom_ang": 1.9, "rerun": "So r²SCAN and HSE06 were run again from r²SCAN's own ground state, which stops sooner, with less of that transfer, and those are the values here. Where a transfer is real, the first value may be the better one. PBEsol's correction for the images takes the new dipole too. At first r²SCAN gave 689.83 eV.", "doubt": "Its energy was slow to settle, probably as electrons drifted into a level that the hole pulls down. So every functional's value may include some or all of that transfer, and a measured line may be split, or lie higher. ", "binding_energy_eV": {"r²SCAN": 689.95, "HSE06": 689.85, "PBEsol": 689.93}, "shifts": [{"from": "free WF6's F bonded to W", "eV": {"r²SCAN": -3.45, "HSE06": -3.6, "PBEsol": -3.41}, "initial-state_part_in_r²SCAN_eV": -1.42, "final-state_part_in_r²SCAN_eV": -2.03}], "in_r²SCAN": {"bader_charge_without_and_with_the_hole_e": [-0.62, 0.03], "species'_gain_of_bader_electrons_with_the_hole": 0.33, "range_of_the_like_atoms'_initial-state_shifts_from_this_one_eV": [-0.28, 0.17], "correction_for_the_hole's_images_already_included_eV": 2.63}}, {"line": "Ge 3d5/2", "atom": "Ge4", "which_is": "surface Ge bonded to 3 Ge, and to W of the species", "atoms_like_it_with_itself": 1, "bond_lengths_ang": {"Ge": [2.43, 2.44, 2.45], "species W": [2.71]}, "height_over_the_clean_face's_outermost_heavy_atom_ang": -0.5, "binding_energy_eV": {"r²SCAN": 33.59, "HSE06": 33.68, "PBEsol": 33.61}, "shifts": [{"from": "the substrate's own line", "eV": {"r²SCAN": -0.21, "HSE06": -0.14, "PBEsol": -0.21}, "initial-state_part_in_r²SCAN_eV": -0.21, "final-state_part_in_r²SCAN_eV": 0.0}], "in_r²SCAN": {"bader_charge_without_and_with_the_hole_e": [0.03, -0.33], "correction_for_the_hole's_images_already_included_eV": 2.27}}, {"line": "Ge 3d5/2", "atom": "Ge5", "which_is": "surface Ge bonded to 3 Ge, and to F of the species", "atoms_like_it_with_itself": 1, "bond_lengths_ang": {"Ge": [2.45, 2.45, 2.45], "species F": [1.9]}, "height_over_the_clean_face's_outermost_heavy_atom_ang": -0.7, "binding_energy_eV": {"r²SCAN": 34.27, "HSE06": 34.35, "PBEsol": 34.23}, "shifts": [{"from": "the substrate's own line", "eV": {"r²SCAN": 0.47, "HSE06": 0.53, "PBEsol": 0.4}, "initial-state_part_in_r²SCAN_eV": 0.31, "final-state_part_in_r²SCAN_eV": 0.16}], "in_r²SCAN": {"bader_charge_without_and_with_the_hole_e": [0.44, 0.24], "correction_for_the_hole's_images_already_included_eV": 2.21}}], "agreement_of_the_functionals": {"shifts_whose_sign_they_agree_on": 5, "shifts_whose_sign_they_disagree_on": 0, "their_mean_span": "0.28 eV, or 10% of the shifts' mean size"}, "clean_face's_top_atoms'_binding_energies_in_r²SCAN_eV": ["Ge bonded to 3 Ge, 0.0 Å deep: 33.29", "Ge bonded to 4 Ge, 1.6 Å deep: 33.65", "Ge bonded to 3 Ge, 0.8 Å deep: 33.86"], "structure": {"about": "In Å, with z along the outward normal. The atoms with lines are numbered, and the rest of the species and the slab's nearest atoms follow.", "cell_ang": [[11.313, 0.0, 0.0], [0.0, 11.313, 0.0], [0.0, 0.0, 24.0]], "atoms": ["W1 0.00 0.00 0.00", "F2 1.40 -1.44 -1.00", "F3 1.54 1.00 -0.31", "Ge4 -0.26 0.18 -2.69", "Ge5 1.46 -1.54 -2.90", "F -1.26 0.12 1.36", "F -1.03 -1.50 -0.43", "F -0.74 1.69 -0.29", "F 1.04 -0.85 1.28", "Ge 0.65 2.12 -3.86", "Ge -2.20 -0.73 -3.86", "Ge 0.42 -3.57 -3.78", "Ge 3.49 -0.50 -3.79", "Ge -0.80 -2.13 -5.38", "Ge 2.06 0.73 -5.38", "Ge 4.44 1.15 -2.11", "Ge -2.96 -2.86 -2.94", "Ge 2.77 2.87 -2.94", "Ge -1.23 -4.52 -2.12"]}, "run_times": ["the ground state of a slab in VASP, in PBEsol and then r²SCAN, with its answer to a field (79 atoms): 1,549 s on 16 vCPUs (Intel Xeon).", "the ground state of a slab in VASP, in PBEsol and then r²SCAN and then HSE06 (79 atoms): 3,003 s on 16 vCPUs (AMD EPYC).", "a core hole of a slab in VASP, in PBEsol and then r²SCAN, 5 runs (79 atoms): 714 to 1,088 s each on 16 vCPUs (AMD EPYC, Intel Xeon).", "a core hole of a slab in VASP, in PBEsol and then r²SCAN and then HSE06, 5 runs (79 atoms): 1,648 to 2,902 s each on 16 vCPUs (Intel Xeon).", "a core hole of a slab in VASP, in r²SCAN, 2 runs (79 atoms): 559 to 712 s each on 16 vCPUs (AMD EPYC).", "a core hole of a slab in VASP, in r²SCAN and then HSE06, 2 runs (79 atoms): 1,916 to 3,054 s each on 16 vCPUs (AMD EPYC)."]}